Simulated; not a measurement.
{"formula": "Cu12Zn5Ga2", "space_group": "C2/m", "property": "plasma frequency and Fermi velocity", "method": {"name": "r²SCAN", "program": "The DFT code and BoltzTraP2 26.3.1", "known_error": "In our tests on 28 metals, its plasma frequencies missed the measured ones by 13% in the median and were mostly too high, most of all in the magnets Fe and FeSn, at 1.7 and 2.6 times the measured."}, "notes": ["BoltzTraP2 interpolated the bands from 14725 irreducible k-points. The sums over the Fermi surface are at 300 K, without spin–orbit coupling. The plasma frequency is Drude's, unscreened. All electrons are taken to have one mean free path λ, which isn't calculated. Correlations that make electrons heavier are left out."], "values": {"plasma_frequency_eV": 6.77, "rms_fermi_velocity_1e5_m_per_s": 9.42, "resistivity_times_mean_free_path_1e-16_ohm_m2": 10.5, "lowest_plasma_frequency_eV": 6.27, "highest_plasma_frequency_eV": 7.23, "resistivity_times_mean_free_path_along_best_axis_1e-16_ohm_m2": 9.6, "resistivity_times_mean_free_path_along_worst_axis_1e-16_ohm_m2": 12.0}, "structure": {"cell": {"a": 12.532, "b": 8.244, "c": 4.727, "beta": 102.28}, "sites": [["Cu", "4i", 0.1432, 0, 0.4369], ["Cu", "4i", 0.4477, 0, 0.2081], ["Cu", "8j", 0.1016, 0.2524, 0.1048], ["Cu", "8j", 0.1999, 0.258, 0.7028], ["Zn", "2a", 0, 0, 0], ["Zn", "4i", 0.2284, 0, 0.9969], ["Zn", "4i", 0.3448, 0, 0.6137], ["Ga", "4h", 0, 0.2244, 0.5]], "relaxed_in": "r²SCAN", "starting_structure": "a calculated one from the Alexandria database"}, "ground_state": {"method": "r²SCAN", "program": "dft", "energy_above_hull_meV_per_atom": 51, "magnetic_order": "none"}, "notes_on_the_results": {"notes": ["The plasma frequency is 7.23 eV at 6° from the normal to the bc plane, 6.79 at 6° from c and 6.27 along b, with a root mean square of 6.77. On their own k-mesh, these sums have 0.25 states per eV and atom at the Fermi level.", "The resistivity times λ is 9.60 × 10⁻¹⁶ Ω m² at 5° from a, 10.3 at 5° from the normal to the ab plane and 12.0 along b, with a harmonic mean of 10.5."]}, "run_times": {"this_property": ["r²SCAN single point with band energies, 48 runs (19 atoms, 225 k-points): from 23 s (bands at 539 k-points) to 2.3 min (bands at 589 k-points) on 16 vCPUs, summing to 55 min.", "BoltzTraP2, band interpolation and Boltzmann transport, 4 runs (19 atoms): from 14 s (8 bands, 88 irreducible k-points) to 28 s (9 bands, 1,914 irreducible k-points) on 4 vCPUs (Intel Xeon), summing to 84 s.", "BoltzTraP2, band interpolation and Boltzmann transport, 2 runs (19 atoms, 9 bands): 90 s (5,388 irreducible k-points) and 11 min (14,725 irreducible k-points) on 32 vCPUs.", "Together these used 22 vCPU-hours."]}}